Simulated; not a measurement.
{"formula": "YNi4Sn", "space_group": "F-43m", "property": "relaxed structure and formation energy", "method": {"name": "r²SCAN", "program": "dft", "known_error": "On alloys and other crystals with few anions or none in our tests, it missed measured formation enthalpies by 0.05 eV per atom and volumes by 1.5% on average. Its competing phases and elements may have used any of our builds. Put on one zero, their energies agreed within 0.13 meV per atom in nine of ten, but about one magnetic run in fifty ended in another state."}, "notes": ["A learned potential took the relaxation's first steps, and DFT finished it. No distortion of lower symmetry was looked for, except any that an order of spins or orbitals brings, so the crystal may be unstable against one.", "The values with spin–orbit coupling rest on a further run, with no atom moved. All the others leave it out.", "The hull is built from a list of measured and predicted phases of these elements, in the same method. Most of those were relaxed by a learned potential and then loosely by DFT, which in a few left the potential's cell as it was.", "In our tests the cohesive energies of 22 transition metals missed by 0.4 eV per atom on average, and a compound carries its elements' errors in proportion.", "The states at the Fermi level are averaged over about 0.1 eV.", "The formation energy is relative to hcp Y (ferromagnetic in r²SCAN, unlike the real metal; the moments lower that metal by about 40 meV per Y atom), ferromagnetic fcc Ni and grey Sn.", "r²SCAN puts grey tin, the reference for Sn, about 0.1 eV per atom too far below white tin, the metal (against the real difference in Mehl et al., arXiv:2010.07168). So a metal's formation energy can be about 0.1 eV too high for each Sn atom, as our fit to measured intermetallics also finds, with a wide scatter. That changes its energy above the hull only where elemental Sn is a competing phase."], "structure": {"cell": {"a": 6.997}, "sites": [["Y", "4a", 0, 0, 0], ["Ni", "16e", 0.6242, 0.6242, 0.6242], ["Sn", "4c", 0.25, 0.25, 0.25]], "relaxed_in": "r²SCAN", "before_relaxation": {"source": "a calculated one from the Open Quantum Materials Database", "space_group": "F-43m", "cell": {"a": 7.044}, "sites": [["Y", "4a", 0, 0, 0], ["Ni", "16e", 0.6246, 0.6246, 0.6246], ["Sn", "4c", 0.25, 0.25, 0.25]]}}, "values": {"formation_energy_eV_per_atom": -0.328, "energy_above_hull_meV_per_atom": 49, "cohesive_energy_eV_per_atom": 4.66, "band_gap_eV": 0.0, "states_at_fermi_level_per_eV_per_atom": 0.82, "unenhanced_sommerfeld_coefficient_mJ_per_K2_per_mol_of_atoms": 1.92, "density_g_per_cm3": 8.58, "volume_Å3_per_atom": 14.27, "magnetic_order": "none", "formation_energy_with_spin_orbit_eV_per_atom": -0.327, "band_gap_with_spin_orbit_eV": 0.0, "states_at_fermi_level_with_spin_orbit_per_eV_per_atom": 0.82, "dimensions_of_bonding": 3, "is_polar": false, "nearest_neighbours_Å": {"Ni–Ni": 2.46, "Ni–Sn": 2.9, "Y–Ni": 2.9}, "neighbours": {"Y": "12 Ni at 2.90 Å and 4 Sn at 3.03 Å", "Ni": "6 Ni (3 at 2.46 and 3 at 2.49 Å), 3 Sn at 2.90 Å and 3 Y at 2.90 Å [icosahedron]", "Sn": "12 Ni at 2.90 Å and 4 Y at 3.03 Å"}, "lowest_mixture_of_other_formulas": [{"formula": "YNi5Sn", "space_group": "P6_3/mmc", "share_of_atoms": 0.875, "formation_energy_eV_per_atom": -0.329, "structure_is_by_analogy": true}, {"formula": "YNiSn", "space_group": "Pnma", "share_of_atoms": 0.125, "formation_energy_eV_per_atom": -0.708, "structure_is_from": "the Materials Project"}], "energy_above_that_mixture_meV_per_atom": 49}, "notes_on_the_results": {"notes": ["Another structure of this formula, one built by analogy with a form of YNi₄Si, in space group Cmmm, lies 30 meV per atom below the crystal. That structure has a formation energy of −0.358 eV per atom and 15.0 Å³ per atom, and is listed with 6 atoms in its primitive cell. On its own mesh of k-points, that structure's gap is zero in r²SCAN.", "The relaxed crystal is itself among the listed phases, one built by analogy with a form of LuNi₄Sn.", "No lower state came from starting with parallel or opposed spins."]}, "run_times": {"relaxation_and_ground_state": ["The learned potential PET-OMat, first guess at the structure, which DFT may not use (6 atoms): 6 s on 4 vCPUs (Intel Xeon).", "r²SCAN single point, 13 runs: from 4 s (6 atoms, 7×7×7 k-mesh, light settings) to 29 s (12 atoms, 216 k-points, spin-polarised, light settings) on 4 vCPUs (AMD EPYC), summing to 2.6 min.", "r²SCAN relaxation (6 atoms, 432 k-points, 4 steps): 6 s on 4 vCPUs (AMD EPYC).", "r²SCAN single point with band energies (6 atoms, 8×8×8 k-mesh, bands at 96 k-points): 8 s on 4 vCPUs (AMD EPYC).", "r²SCAN single point with density of states (6 atoms, 6×6×6 k-mesh, 12×12×12 k-mesh for the density of states): 7 s on 4 vCPUs (AMD EPYC).", "r²SCAN+SOC single point with density of states (6 atoms, 6×6×6 k-mesh, 12×12×12 k-mesh for the density of states): 7 s on 16 vCPUs (AMD EPYC).", "Together these used 14 vCPU-minutes."]}}